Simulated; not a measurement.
{"formula": "AgInSiS4", "space_group": "I-4", "property": "quasiparticle band gap", "method": {"name": "G₀W₀ from r²SCAN with the DFT code's correction for the incomplete basis, without phonons or spin–orbit coupling, but for the values that name the coupling", "program": "The DFT code, with the basis correction from", "known_error": "In our tests on 29 compounds of Ag, G₀W₀ from r²SCAN with the basis correction and the self-energy's diagonal alone missed 16 measured band gaps by 0.2 eV on average (by 7% in the median) and by 0.4 at worst, and was too wide in 4 and too narrow in 12. It lay from 0.27 eV below to 0.70 eV above the 13 measured optical gaps, which excitons can lower, and differed from them by 9% in the median. Spin–orbit coupling was included in those tests."}, "notes": ["For the gap with spin–orbit coupling, each band edge is moved as the coupling moves it in r²SCAN.", "Excitons absorb light below this gap: by some tens of meV in a covalent semiconductor, by up to several tenths of an eV in an oxide, and by 1 to 4 eV where molecular ions or separate groups, such as NO₂⁻ or VO₄³⁻, hold them.", "Coordinates of k are in the reciprocal axes of the conventional cell."], "structure": {"cell": {"a": 5.912, "c": 9.697}, "sites": [["Ag", "2a", 0, 0, 0], ["In", "2b", 0, 0, 0.5], ["Si", "2c", 0, 0.5, 0.25], ["S", "8g", 0.2177, 0.2729, 0.3575]], "relaxed_in": "r²SCAN", "starting_structure": "a calculated one, made by putting other elements into a structure from the Materials Project or the Crystallography Open Database and relaxing it with the learned potential PET-OMat"}, "values": {"band_gap_eV": 3.31, "gap_type": "indirect", "valence_top_at": "zone-boundary point k = (0.5, 0.5, 0)", "conduction_bottom_at": "Γ", "least_direct_gap_eV": 3.67, "least_direct_gap_at": "Γ", "numerical_error_eV": 0.25, "quasiparticle_weight_at_valence_top": 0.76, "quasiparticle_weight_at_conduction_bottom": 0.8, "gap_between_the_same_states_in_r²SCAN_eV": 2.23, "gap_between_the_same_states_with_bare_exchange_eV": 9.4, "band_gap_with_spin_orbit_eV": 3.31, "least_direct_gap_with_spin_orbit_eV": 3.66}, "ground_state": {"method": "r²SCAN", "program": "dft", "energy_above_hull_meV_per_atom": 2, "band_gap_eV": 2.23, "magnetic_order": "none"}, "notes_on_the_results": {"notes": ["On 32 k-points, with the screening and the empty bands cut off at 100 eV, G₀W₀'s gap is an unconverged 3.08 eV between the final edge states. Extrapolating the mesh, from 16 and 32 points, changes that by +0.02 eV. The DFT code's own correction for the incomplete basis, taken from two further runs on that finer mesh, one without it and one with it and with the program's own choice of bands and screening cutoff, changes it by +0.21 eV. The numerical error is about ±0.25 eV, mostly from the basis. The basis's share of that error isn't measured for this crystal, but is taken as 40% of the correction, and at least 0.25 eV.", "The compact d levels of Ag converge very slowly with the basis in GW, so where they form a band edge, the gap rests on the DFT code's correction for that basis, and may be off by a few tenths of an eV.", "Spin–orbit coupling changes r²SCAN's gap by under 0.02 eV.", "As is usual, this G₀W₀ takes only the self-energy's diagonal, and linearises the quasiparticle equation. The weights Z are from the runs without the basis correction.", "The DFT code gives the quasiparticle levels and their correction for the basis, and our own scripts extrapolate them in k-points and interpolate them onto a denser mesh of k-points."]}, "run_times": {"this_property": ["G₀W₀@r²SCAN quasiparticle energies with their ground state, 2 runs (7 atoms, 415 bands, 100 eV screening cutoff): 25 s (16 k-points) and 49 s (32 k-points) on 4 vCPUs (Intel Xeon).", "r²SCAN single point with band energies (7 atoms, 4×4×4 k-mesh, bands at 6 k-points): 9 s on 4 vCPUs (Intel Xeon).", "G₀W₀@r²SCAN quasiparticle energies without the basis correction, with their ground state (7 atoms, 32 k-points, 415 bands, 100 eV screening cutoff): 29 s on 4 vCPUs (Intel Xeon).", "G₀W₀@r²SCAN quasiparticle energies with the basis correction, with their ground state (7 atoms, 32 k-points, 247 bands, 101 eV screening cutoff): 28 s on 4 vCPUs (Intel Xeon).", "r²SCAN+SOC single point with band energies (7 atoms, 4×4×4 k-mesh, with a search for the band edges over many further k-points): 14 s on 16 vCPUs (Intel Xeon).", "Together these used 13 vCPU-minutes."]}}